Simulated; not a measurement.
{"formula": "Hg2Cd2ZnTe5", "space_group": "I-4m2", "property": "large polarons", "method": {"name": "r²SCAN+rVV10, by Fröhlich's model and Feynman's solution of it, from the band masses, the Born charges and the vibrations at Γ, with the response to a field in r²SCAN", "program": "dft", "known_error": "In our tests on six simple semiconductors and halides, the electrons' coupling lay within 20% of the value that follows from measurements in five (listed by Devreese, arXiv:cond-mat/0004497) and was half of it in CuCl (whose measured phonon we took from memory), and holes, edges of d or f bands and compounds of Pb, Bi or Po weren't tested."}, "notes": ["Spin–orbit coupling is left out. Where the edge is made of the p, d or f levels of Hg or Te, it can change a mass severalfold, and the other values change with the mass.", "Masses are in electron masses, at the polar phonons' energy from each band edge, and α is the Fröhlich coupling. The model leaves out short-range forces, which can trap a carrier whatever its α.", "The remaining notes are on the crystal's structure and ground state.", "The ground state's two gaps alone don't show whether spin–orbit coupling has inverted the bands.", "With spin–orbit coupling a gap in r²SCAN+rVV10 is usually too narrow, unless the bands are inverted, so it needn't be nearer the real one than the gap without."], "caution": "Some of these results are doubtful; see the notes after them.", "structure": {"cell": {"a": 4.536, "c": 32.356}, "sites": [["Hg", "4e", 0, 0, 0.1985], ["Cd", "4e", 0, 0, 0.4046], ["Zn", "2a", 0, 0, 0], ["Te", "2c", 0, 0.5, 0.25], ["Te", "4f", 0, 0.5, 0.0438], ["Te", "4f", 0, 0.5, 0.6467]], "relaxed_in": "r²SCAN+rVV10", "starting_structure": "a calculated one, made by putting other elements into a structure from the Materials Project or the Crystallography Open Database and relaxing it with the learned potential PET-OMat"}, "values": {"electron_frohlich_coupling": null, "electron_polaron_binding_meV": null, "electron_polaron_mass_m_e": null, "hole_frohlich_coupling": null, "hole_polaron_binding_meV": null, "hole_polaron_mass_m_e": null, "mean_longitudinal_polar_phonon_meV": null}, "ground_state": {"method": "r²SCAN+rVV10", "program": "dft", "energy_above_hull_meV_per_atom": 11, "magnetic_order": "none"}, "notes_on_the_results": {"notes": ["A polar vibration is so soft that the coupling depends on small errors in the forces. The lowest polar one lies at 14 cm⁻¹, and its kinetic energy is 75% Hg and 23% Te. Adding (2.5 meV)² to the square of each vibration's energy changes the coupling by more than our limit of 8%.", "ε∞ is 9.97 and ε₀ is 14.7, and 1/ε∞ − 1/ε₀, as a mean over directions, is 0.0323. The longitudinal polar modes that screen most lie between 14 and 22 meV. Of all this, only ε∞ counts as a value.", "Electrons, at Γ: the conductivity mass is 0.046, and α uses ⟨√m⟩² = 0.046. Summed over the polar modes, α is 0.21, and with a mean phonon of 16 meV the length √(ħ/2mω) is 72.5 Å. The polaron is bound by 3.3 meV, and its mass is 0.048. None of these numbers for the electrons counts as a value, since they rest on that soft vibration.", "Holes, at Γ: the conductivity mass is 0.36, and α uses ⟨√m⟩² = 0.34, over 2 bands. Summed over the polar modes, α is 0.57, and with a mean phonon of 16 meV the length √(ħ/2mω) is 26.7 Å. The polaron is bound by 9.1 meV, and its mass is 0.41. With the band's anisotropy, the coupling is taken to add to the polaron's mass as α = 0.70 would in a round band. By direction and band, the masses run from about 0.043 to 1.8 or more, so one mass stands for them only roughly. None of these numbers for the holes counts as a value, since they rest on that soft vibration.", "The lowest vibration at Γ, at 14 cm⁻¹, is too near zero to tell whether the crystal would distort.", "With so narrow a calculated gap, ε∞ and a light band's mass can be far off, and the polarons' values with them.", "The remaining notes are on the crystal's structure and ground state.", "In r²SCAN+rVV10, a gap as narrow as this crystal's is often half the real one, or less."]}, "run_times": {"this_property": ["r²SCAN+rVV10 finite-difference Γ-point phonons with their ground state (10 atoms, 128 k-points): 2.4 min on 16 vCPUs (AMD EPYC).", "r²SCAN DFPT permittivity and Born charges with their ground state (10 atoms, 128 k-points, further k-points of its own for the field's response): 52 s on 16 vCPUs (AMD EPYC).", "r²SCAN+rVV10 single point with band energies (10 atoms, 81 k-points, bands at 49 k-points): 14 s on 16 vCPUs (AMD EPYC).", "Together these used 56 vCPU-minutes."]}}